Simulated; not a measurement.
{"formula": "Sr2MgRh4Sb3", "space_group": "P-4m2", "property": "Mössbauer parameters", "of": {"nucleus": "121Sb"}, "method": {"name": "r²SCAN", "program": "dft", "known_error": "In our tests its isomer shifts missed 16 measured ones by 0.5 mm/s on average, and its quadrupole couplings missed 83 measured ones of various elements, three of them Sb's, by 10% in the median."}, "notes": ["The parameters are for atoms at rest. Velocities are for the γ ray of 37.13 keV. The coupling is eQVzz, for the ground level's tabulated quadrupole moment Q of −543 mb (Stone, IAEA, INDC(NDS)-0833, 2021). A site's number counts its element's sites in the structure's order.", "The isomer shift is against InSb, from the density at the nucleus by a straight line that is fitted to the measured shifts of 16 sites. In our tests that line put InSb itself at +0.47 mm/s, and not at zero. How well it ranks similar crystals hasn't been tested.", "Spin–orbit coupling is left out, which can move the gradients at and beside Sb. In our tests it moved some heavy elements' by next to nothing, and Bi's in Bi₂Se₃ by over half."], "values": {"sites": {"Sb1": {"isomer_shift_mm_per_s": 2.17, "quadrupole_coupling_mm_per_s": 2.24, "Vzz_1e21_V_per_m2": -5.12, "asymmetry": 0, "Vzz_axis": "along c"}, "Sb2": {"isomer_shift_mm_per_s": 1.83, "quadrupole_coupling_mm_per_s": 3.07, "Vzz_1e21_V_per_m2": -6.99, "asymmetry": 0.41, "Vzz_axis": "along c (towards a neighbouring Rh)"}}, "mean_isomer_shift_mm_per_s": 1.94}, "structure": {"cell": {"a": 4.412, "c": 11.038}, "sites": [["Sr", "2g", 0, 0.5, 0.2495], ["Mg", "1a", 0, 0, 0], ["Rh", "1c", 0.5, 0.5, 0.5], ["Rh", "1d", 0, 0, 0.5], ["Rh", "2g", 0, 0.5, 0.8673], ["Sb", "1b", 0.5, 0.5, 0], ["Sb", "2g", 0, 0.5, 0.6313]], "relaxed_in": "r²SCAN", "starting_structure": "a calculated one from the Alexandria database"}, "ground_state": {"method": "r²SCAN", "program": "dft", "energy_above_hull_meV_per_atom": 13, "magnetic_order": "none"}, "notes_on_the_results": {"notes": ["By Löwdin's projections, Sb1's valence shell holds 1.51 s and 3.70 p electrons, of which the p orbital along the axis of Vzz holds 1.22 electrons, and the two across it 1.24 each on average; Sb2's valence shell holds 1.46 s and 3.41 p electrons, of which the p orbital along the axis of Vzz holds 1.14 electrons, and the two across it 1.13 each on average. These counts move charge from anions to cations, so they compare only between sites with like neighbours, and to about 0.03 electron. In our tests an imbalance of under 0.2 electron followed the gradient poorly. In a few test crystals an s electron was worth about −19 mm/s of shift, and a p electron +1."]}, "run_times": {"this_property": ["r²SCAN single point with electric field gradients (10 atoms, 1,960 k-points): 32 s on 16 vCPUs (AMD EPYC).", "r²SCAN single point with electric field gradients (10 atoms, 800 k-points): 55 s on 4 vCPUs (AMD EPYC).", "r²SCAN single point (10 atoms, 384 k-points): 50 s on 4 vCPUs (AMD EPYC).", "Together these used 16 vCPU-minutes."]}}